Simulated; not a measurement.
{"formula": "Ba3PN", "space_group": "P6_3/mmc", "property": "dielectric response", "method": {"name": "r²SCAN perturbation theory for the field, and r²SCAN+rVV10 finite displacements for the vibrations, at 0 K", "program": "dft", "known_error": "In our tests against measurements, in r²SCAN, electronic permittivities of main-group and closed-shell compounds were typically 4% too high (65 crystals)."}, "notes": ["In our tests on crystals that have gaps under 1.5 eV and no Pb or Bi, the electronic permittivity was up to 40% off.", "The indices and the reflectance, at normal incidence, hold well below the gap and above the vibrations, and the polarisability is by Clausius and Mossotti's relation. A single permittivity is a mean over directions, and the single index and the reflectance follow from the mean electronic permittivity. The principal indices are listed lowest first, and the birefringence is their spread.", "Tensors have x along a and y in the plane of a and b, and a Born tensor is that of the atom at its site's listed position, with a row for each direction of the field.", "The listed frequencies are harmonic, at Γ and transverse, with each degenerate set given once, and a negative one is imaginary. Stability away from Γ wasn't calculated."], "caution": "Some of these results are doubtful; see the notes after them.", "values": {"static_permittivity": null, "electronic_permittivity": 8.7, "ionic_permittivity": null, "refractive_index": 2.95, "principal_refractive_indices": [2.867, 2.989, 2.989], "birefringence": 0.122, "reflectance_below_the_gap": 0.244, "electronic_polarisability_Å3_per_formula_unit": 24.8, "static_permittivity_tensor": null, "electronic_permittivity_tensor": [[8.94, 0, 0], [0, 8.94, 0], [0, 0, 8.22]], "born_charges_e": [{"site": "Ba", "mean": 2.73, "tensor": [[2.35, 0, 0], [0, 3.03, 0], [0, 0, 2.82]]}, {"site": "P", "mean": -3.81, "tensor": [[-4.03, 0, 0], [0, -4.03, 0], [0, 0, -3.35]]}, {"site": "N", "mean": -4.4, "tensor": [[-4.05, 0, 0], [0, -4.05, 0], [0, 0, -5.1]]}], "infrared_active_frequencies_cm-1": [77, 89, 105, 224, 361], "permittivity_that_each_adds": null, "other_optical_frequencies_cm-1": [-32, 24, 46, 63, 85, 101, 108, 137, 143, 146, 175, 244, 481], "highest_polar_longitudinal_frequency_cm-1": 422}, "structure": {"cell": {"a": 7.184, "c": 6.465}, "sites": [["Ba", "6h", 0.8336, 0.6672, 0.25], ["P", "2c", "1/3", "2/3", 0.25], ["N", "2a", 0, 0, 0]], "relaxed_in": "r²SCAN+rVV10", "starting_structure": "a calculated one from the Alexandria database"}, "ground_state": {"method": "r²SCAN+rVV10", "program": "dft", "energy_above_hull_meV_per_atom": 14, "magnetic_order": "none"}, "notes_on_the_results": {"notes": ["The least direct gap is only 1.06 eV in r²SCAN+rVV10, whose gaps are usually too narrow, so the electronic permittivity and the figures that grow with it may be too large. In our tests r²SCAN's ε∞ was 7% above measurement in GaAs, but 29% in Cu₂O, whose band edge has d states.", "The static permittivity is too unsure to count as a result. A vibration at Γ is imaginary, at 32i cm⁻¹, so in r²SCAN+rVV10 the crystal would distort, unless zero-point motion or heat holds it. The ions' response holds only at a minimum. Moving the atoms along the vibration at 32i cm⁻¹ would lower the space group to P6_3/m. As calculated, the static permittivity would be 46.9 in the plane of a and b and 64.3 along c, with a mean of 52.7.", "The lowest optical vibration's kinetic energy is 100% Ba, and the highest one's 99% N.", "The structure's symmetry forbids piezoelectricity.", "The remaining notes are on the crystal's structure and ground state.", "The crystal lies 14 meV per atom above another structure of this formula, one from our own calculations in space group P2_1/c.", "At its size, the gap in r²SCAN+rVV10 is typically 20 to 40% too narrow, by our tests, and can be under half the real one."]}, "run_times": {"this_property": ["r²SCAN+rVV10 finite-difference Γ-point phonons with their ground state, 2 runs (10 atoms): 25 s (5×5×5 k-mesh) and 85 s (392 k-points) on 16 vCPUs (AMD EPYC).", "r²SCAN DFPT permittivity and Born charges with their ground state (10 atoms, 5×5×5 k-mesh, further k-points of its own for the field's response): 38 s on 16 vCPUs (AMD EPYC).", "Together these used 39 vCPU-minutes."]}}